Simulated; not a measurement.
{"formula": "CaPd2Au5", "space_group": "Pbam", "property": "relaxed structure and formation energy", "method": {"name": "r²SCAN", "program": "dft", "known_error": "On alloys and other crystals with few anions or none in our tests, it missed measured formation enthalpies by 0.05 eV per atom and volumes by 1.5% on average. Its competing phases and elements may have used any of our builds. Put on one zero, their energies agreed within 0.13 meV per atom in nine of ten, but about one magnetic run in fifty ended in another state."}, "notes": ["A learned potential took the relaxation's first steps, and DFT finished it. No distortion of lower symmetry was looked for, except any that an order of spins or orbitals brings, so the crystal may be unstable against one.", "The values with spin–orbit coupling rest on a further run, with no atom moved. All the others leave it out.", "The hull is built from a list of measured and predicted phases of these elements, in the same method. Most of those were relaxed by a learned potential and then loosely by DFT, which in a few left the potential's cell as it was.", "In our tests the cohesive energies of 22 transition metals missed by 0.4 eV per atom on average, and a compound carries its elements' errors in proportion.", "The states at the Fermi level are averaged over about 0.1 eV.", "A label such as Au1 counts that element's sites, in the structure's order.", "The formation energy is relative to fcc Ca, fcc Pd (ferromagnetic in r²SCAN, unlike the real metal; the moments lower that metal by about 10 meV per Pd atom) and fcc Au.", "Our list of phases has no other structure of this formula, so none was compared."], "structure": {"cell": {"a": 5.832, "b": 11.689, "c": 4.148}, "sites": [["Ca", "2a", 0, 0, 0], ["Pd", "4h", 0.2416, 0.3735, 0.5], ["Au", "2c", 0, 0.5, 0], ["Au", "4g", 0.0011, 0.7507, 0], ["Au", "4h", 0.2453, 0.6285, 0.5]], "relaxed_in": "r²SCAN", "before_relaxation": {"source": "a calculated one from the Alexandria database", "space_group": "Pbam", "cell": {"a": 5.873, "b": 11.787, "c": 4.201}, "sites": [["Ca", "2a", 0, 0, 0], ["Pd", "4h", 0.2419, 0.3736, 0.5], ["Au", "2c", 0, 0.5, 0], ["Au", "4g", 0.0024, 0.7503, 0], ["Au", "4h", 0.2464, 0.628, 0.5]]}}, "values": {"formation_energy_eV_per_atom": -0.356, "energy_above_hull_meV_per_atom": 51, "cohesive_energy_eV_per_atom": 3.78, "band_gap_eV": 0.0, "states_at_fermi_level_per_eV_per_atom": 0.25, "unenhanced_sommerfeld_coefficient_mJ_per_K2_per_mol_of_atoms": 0.58, "density_g_per_cm3": 14.54, "volume_Å3_per_atom": 17.67, "magnetic_order": "none", "formation_energy_with_spin_orbit_eV_per_atom": -0.354, "band_gap_with_spin_orbit_eV": 0.0, "states_at_fermi_level_with_spin_orbit_per_eV_per_atom": 0.26, "dimensions_of_bonding": 3, "is_polar": false, "nearest_neighbours_Å": {"Pd–Au": 2.84, "Au–Au": 2.89, "Ca–Au": 2.91}, "neighbours": {"Ca": "8 Au (2 at 2.91, 2 at 2.92 and 4 at 2.96 Å) and 4 Pd at 2.96 Å [cuboctahedron]", "Pd": "10 Au at 2.84 to 2.99 Å and 2 Ca at 2.96 Å [cuboctahedron]", "Au1": "4 Pd at 2.91 Å, 2 Ca at 2.92 Å and 6 Au at 2.93 Å [cuboctahedron]", "Au2": "7 Au (2 at 2.89, 4 at 2.92 and 1 at 2.93 Å), 4 Pd (2 at 2.90 and 2 at 2.94 Å) and 1 Ca at 2.91 Å [cuboctahedron]", "Au3": "4 Pd at 2.84 to 2.99 Å, 6 Au (2 at 2.89, 2 at 2.92 and 2 at 2.93 Å) and 2 Ca at 2.96 Å [cuboctahedron]"}, "lowest_mixture_of_other_formulas": [{"formula": "Ca2Pd3Au9", "space_group": "C222", "share_of_atoms": 0.477, "formation_energy_eV_per_atom": -0.447, "structure_is_by_analogy": true}, {"formula": "CaPd2Au4", "space_group": "I4/mmm", "share_of_atoms": 0.398, "formation_energy_eV_per_atom": -0.456, "structure_is_from": "OQMD"}, {"formula": "Pd3Au8", "space_group": "C2/m", "share_of_atoms": 0.125, "formation_energy_eV_per_atom": -0.099, "structure_is_from": "Alexandria"}], "energy_above_that_mixture_meV_per_atom": 51}, "notes_on_the_results": {"notes": ["No lower state came from starting with parallel spins.", "Its electrons could fill whole bands, but these overlap the next by at least 1.71 eV."]}, "run_times": {"relaxation_and_ground_state": ["The learned potential PET-MAD, first guess at the structure, which DFT may not use (16 atoms): 11 s on 4 vCPUs (AMD EPYC).", "r²SCAN single point, 2 runs (16 atoms): 12 s (120 k-points, light settings) and 18 s (32 k-points, spin-polarised) on 4 vCPUs (AMD EPYC).", "r²SCAN single point, 3 runs (16 atoms): from 13 s to 23 s (both of those: 120 k-points, spin-polarised, light settings) on 16 vCPUs (Intel Xeon), summing to 58 s.", "r²SCAN relaxation, 2 runs (16 atoms): 24 s (140 k-points, 5 steps) and 30 s (288 k-points, 4 steps) on 16 vCPUs (Intel Xeon).", "r²SCAN single point with band energies (16 atoms, 180 k-points, bands at 156 k-points): 53 s on 16 vCPUs (AMD EPYC).", "r²SCAN single point with density of states (16 atoms, 64 k-points, 512-point k-mesh for the density of states): 24 s on 16 vCPUs (Intel Xeon).", "r²SCAN+SOC single point with density of states (16 atoms, 64 k-points, 512-point k-mesh for the density of states): 69 s on 16 vCPUs (Intel Xeon).", "Together these used 72 vCPU-minutes."]}}